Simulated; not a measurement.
{"formula": "Ca2Mn2Ni15", "space_group": "R-3m", "property": "relaxed structure and formation energy", "method": {"name": "r²SCAN", "program": "dft", "known_error": "On magnetic metals in our tests, it missed measured formation enthalpies by 0.08 eV per atom and volumes by 2% on average. Its competing phases and elements may have used any of our builds. Put on one zero, their energies agreed within 0.13 meV per atom in nine of ten, but about one magnetic run in fifty ended in another state."}, "notes": ["A learned potential took the relaxation's first steps, and DFT finished it. No distortion of lower symmetry was looked for, except any that an order of spins or orbitals brings, so the crystal may be unstable against one.", "The hull is built from a list of measured and predicted phases of these elements, in the same method. Most of those were relaxed by a learned potential and then loosely by DFT, which in a few left the potential's cell as it was.", "In our tests the cohesive energies of 22 transition metals missed by 0.4 eV per atom on average, and a compound carries its elements' errors in proportion.", "The states at the Fermi level are averaged over about 0.1 eV.", "A label such as Ni1 counts that element's sites, in the structure's order.", "Our list of phases has no other structure of this formula, so none was compared.", "r²SCAN can give a metal moments that are too large, or that the real one lacks, and can choose the wrong order."], "values": {"formation_energy_eV_per_atom": -0.102, "energy_above_hull_meV_per_atom": 34, "cohesive_energy_eV_per_atom": 4.33, "band_gap_eV": 0.0, "states_at_fermi_level_per_eV_per_atom": 0.94, "unenhanced_sommerfeld_coefficient_mJ_per_K2_per_mol_of_atoms": 2.22, "density_g_per_cm3": 7.37, "volume_Å3_per_atom": 12.69, "magnetic_order": "ferromagnetic", "kind_of_order_is_decided_in_this_method": true, "net_moment_μB_per_formula_unit": 16.33, "dimensions_of_bonding": 3, "is_polar": false, "nearest_neighbours_Å": {"Ni–Ni": 2.37, "Mn–Ni": 2.51, "Ca–Ni": 2.95}, "neighbours": {"Ca": "18 Ni at 2.95 to 3.26 Å, 1 Mn at 2.96 Å and 1 Ca at 3.64 Å", "Mn": "12 Ni (3 at 2.51, 3 at 2.54 and 6 at 2.74 Å), 1 Mn at 2.52 Å and 1 Ca at 2.96 Å", "Ni1": "8 Ni (4 at 2.37 and 4 at 2.39 Å), 2 Mn at 2.51 Å and 2 Ca at 3.26 Å [icosahedron]", "Ni2": "8 Ni at 2.37 to 2.55 Å, 2 Mn at 2.74 Å and 2 Ca at 2.96 Å [distorted icosahedron]", "Ni3": "8 Ni at 2.39 to 2.55 Å, 1 Mn at 2.54 Å and 3 Ca (1 at 2.95, 1 at 3.12 and 1 at 3.15 Å) [distorted icosahedron]"}, "lowest_mixture_of_other_formulas": [{"formula": "Ca2Ni7", "space_group": "R-3m", "share_of_atoms": 0.474, "formation_energy_eV_per_atom": -0.105, "structure_is_from": "the Materials Project"}, {"formula": "MnNi3", "space_group": "Pm-3m", "share_of_atoms": 0.421, "formation_energy_eV_per_atom": -0.203, "structure_is_from": "the Materials Project"}, {"formula": "Ni", "share_of_atoms": 0.105}], "energy_above_that_mixture_meV_per_atom": 34}, "structure": {"cell": {"a": 8.308, "c": 12.095}, "sites": [["Ca", "6c", 0, 0, 0.3494], ["Mn", "6c", 0, 0, 0.1044], ["Ni", "9d", 0.5, 0, 0.5], ["Ni", "18f", 0.2921, 0, 0], ["Ni", "18h", 0.1651, 0.8349, 0.1787]], "relaxed_in": "r²SCAN", "before_relaxation": {"source": "a calculated one from the Alexandria database", "space_group": "R-3m", "cell": {"a": 8.369, "c": 12.226}, "sites": [["Ca", "6c", 0, 0, 0.3483], ["Mn", "6c", 0, 0, 0.1036], ["Ni", "9d", 0.5, 0, 0.5], ["Ni", "18f", 0.2923, 0, 0], ["Ni", "18h", 0.1648, 0.8352, 0.1787]]}}, "notes_on_the_results": {"notes": ["The formation energy is relative to fcc Ca, antiferromagnetic δ-Mn (lower in r²SCAN than its usual form) and ferromagnetic fcc Ni.", "The relaxed crystal is itself among the listed phases, one from Alexandria."]}, "run_times": {"relaxation_and_ground_state": ["The learned potential PET-OMat, first guess at the structure, which DFT may not use (19 atoms): 12 s on 4 vCPUs (Intel Xeon).", "r²SCAN single point, 3 runs (spin-polarised): from 25 s (19 atoms, 50 k-points) to 4.2 min (38 atoms, 128 k-points, light settings) on 4 vCPUs, summing to 8.7 min.", "r²SCAN single point, 9 runs (spin-polarised): from 12 s (19 atoms, 200 k-points, light settings) to 4.7 min (76 atoms, 64 k-points, light settings) on 16 vCPUs, summing to 12 min.", "r²SCAN relaxation, 3 runs (spin-polarised): from 22 s (19 atoms, 175 k-points, 4 steps) to 2.1 min (38 atoms, 96 k-points, 5 steps) on 16 vCPUs (AMD EPYC), summing to 4.0 min.", "r²SCAN single point, 3 runs (spin-polarised, light settings): from 65 s (19 atoms, 200 k-points) to 98 s (38 atoms, 128 k-points) on 16 vCPUs, summing to 3.9 min.", "r²SCAN single point with band energies (19 atoms, 400 k-points, bands at 110 k-points, spin-polarised): 3.5 min on 4 vCPUs (Intel Xeon Platinum 8259CL).", "Together these used 6.1 vCPU-hours."]}}